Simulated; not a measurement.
{"formula": "K2MnI5", "space_group": "I4mm", "property": "magnetic ordering temperature, exchange couplings and magnons", "method": {"name": "r²SCAN linear response, with a classical Monte Carlo", "program": "The DFT code and UppASD 6.0.2"}, "notes": ["The spins are turned slightly, with all the electrons free to relax, and the energy is mapped on E = −Σ J e·e over pairs of unit vectors, so a positive J favours parallel spins.", "The magnons are from linear spin-wave theory without anisotropy.", "The response leaves out the U with which the crystal was relaxed.", "The Curie–Weiss temperature is much rougher than an ordering temperature, and can have the wrong sign where couplings compete.", "A coupling's neighbours are the number of such pairs that an atom of its first site has, on average.", "The values leave out spin–orbit coupling.", "The remaining notes are on the crystal's structure and ground state.", "r²SCAN+U+rVV10 can choose the wrong magnetic order, or give one to a crystal that really has none."], "caution": "Some of these results are doubtful; see the notes after them.", "values": {"curie_temperature_K": 137, "mean_field_temperature_K": 176, "curie_weiss_temperature_K": 176, "model_keeps_the_order": true, "magnon_bandwidth_meV": 43, "spin_wave_stiffness_meV_Å2": 219, "exchange_stiffness_pJ_per_m": 1.1, "mean_spins_with_what_they_induce_μB": {"Mn": 4.0}, "chief_couplings": [{"pair": "Mn–Mn", "distance_Å": 7.57, "neighbours": 8, "J_meV": 5.49}, {"pair": "Mn–Mn", "distance_Å": 8.54, "neighbours": 4, "J_meV": 0.72}, {"pair": "Mn–Mn", "distance_Å": 12.08, "neighbours": 4, "J_meV": -0.27}]}, "structure": {"cell": {"a": 8.542, "c": 9.141}, "sites": [["K", "4b", 0, 0.5, 0], ["Mn", "2a", 0, 0, 0.2027], ["I", "2a", 0, 0, 0.9069], ["I", "8c", 0.224, 0.224, 0.2535]], "relaxed_in": "r²SCAN+U+rVV10 (U = 1.7 eV on Mn)", "starting_structure": "a calculated one from the Alexandria database"}, "ground_state": {"method": "r²SCAN+U+rVV10", "program": "dft", "energy_above_hull_meV_per_atom": 105, "magnetic_order": "ferromagnetic"}, "notes_on_the_results": {"notes": ["In this calculation it is an insulator, with a gap of 0.15 eV. That is judged on a k-mesh, between whose points so narrow a gap may close.", "All of one atom's couplings add up to: Mn +45.5 meV. The model fades them out between 7 and 14 Å, and each sum is of the faded ones, though the chief couplings are given whole.", "In the model this order is stable against every small turn, so no spiral, canting or other order lies lower.", "The response is on a k-mesh of 125 points, with a smearing of 0.05 eV. The DFT code warned that this smearing is too wide for a gap on that mesh, so the couplings may be far from those at 0 K.", "The remaining notes are on the crystal's structure and ground state.", "The Mn ions lie on a symmetry axis and, by a rough count from the net moment, may have their d level partly filled, and no run started from a Jahn–Teller distortion that alternates from ion to ion. So r²SCAN+U+rVV10 could have missed a gap that needs such a distortion, or an order of the orbitals or charges.", "The crystal comes out as a metal with its U, which suits insulators: a U favours moments, and an order of charges or orbitals that would open a gap can be missed."]}, "run_times": {"this_property": ["r²SCAN single point (8 atoms, 75 k-points, spin-polarised, light settings): 17 s on 4 vCPUs (AMD EPYC).", "r²SCAN single point with exchange couplings (8 atoms, 5×5×5 k-mesh, spin-polarised): 2.5 min on 16 vCPUs (Intel Xeon).", "UppASD, classical Heisenberg Monte Carlo temperature scan with the model's ground state and spin waves (1 spin and 13 couplings per cell, supercells of some thousands of spins): 75 s on 2 vCPUs (AMD EPYC).", "Together these used 44 vCPU-minutes."]}}